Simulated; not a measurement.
{"formula": "WIr3", "space_group": "Pmmn", "property": "relaxed structure and formation energy", "method": {"name": "r²SCAN", "program": "dft", "known_error": "On alloys and other crystals with few anions or none in our tests, it missed measured formation enthalpies by 0.05 eV per atom and volumes by 1.5% on average. Its competing phases and elements may have used any of our builds. Put on one zero, their energies agreed within 0.13 meV per atom in nine of ten, but about one magnetic run in fifty ended in another state."}, "notes": ["A learned potential took the relaxation's first steps, and DFT finished it. No distortion of lower symmetry was looked for, except any that an order of spins or orbitals brings, so the crystal may be unstable against one.", "The values with spin–orbit coupling rest on a further run, with no atom moved. All the others leave it out.", "The hull is built from a list of measured and predicted phases of these elements, in the same method. Most of those were relaxed by a learned potential and then loosely by DFT, which in a few left the potential's cell as it was.", "In our tests the cohesive energies of 22 transition metals missed by 0.4 eV per atom on average, and a compound carries its elements' errors in proportion.", "The states at the Fermi level are averaged over about 0.1 eV.", "A label such as Ir1 counts that element's sites, in the structure's order.", "The formation energy is relative to bcc W and fcc Ir."], "caution": "Some of these results are doubtful; see the notes after them.", "values": {"formation_energy_eV_per_atom": -0.339, "energy_above_hull_meV_per_atom": 28, "cohesive_energy_eV_per_atom": 7.67, "band_gap_eV": 0.0, "states_at_fermi_level_per_eV_per_atom": 0.53, "unenhanced_sommerfeld_coefficient_mJ_per_K2_per_mol_of_atoms": 1.24, "density_g_per_cm3": 21.8, "volume_Å3_per_atom": 14.48, "magnetic_order": "none", "formation_energy_with_spin_orbit_eV_per_atom": -0.333, "band_gap_with_spin_orbit_eV": 0.0, "states_at_fermi_level_with_spin_orbit_per_eV_per_atom": 0.55, "dimensions_of_bonding": 3, "is_polar": false, "nearest_neighbours_Å": {"Ir–Ir": 2.69, "W–Ir": 2.71}, "neighbours": {"W": "12 Ir at 2.71 to 2.77 Å [anticuboctahedron]", "Ir1": "8 Ir (4 at 2.69, 2 at 2.77 and 2 at 2.81 Å) and 4 W (2 at 2.71 and 2 at 2.76 Å) [anticuboctahedron]", "Ir2": "8 Ir at 2.69 to 2.82 Å and 4 W (2 at 2.71, 1 at 2.75 and 1 at 2.77 Å) [anticuboctahedron]"}, "shortest_distances_of_other_pairs_Å": {"W–W": 3.88}, "lowest_mixture_of_other_formulas": [{"formula": "WIr5", "space_group": "Cmmm", "share_of_atoms": 0.5, "formation_energy_eV_per_atom": -0.238, "structure_is_from": "Alexandria"}, {"formula": "WIr2", "space_group": "Pnma", "share_of_atoms": 0.5, "formation_energy_eV_per_atom": -0.367, "structure_is_from": "Alexandria"}], "energy_above_that_mixture_meV_per_atom": -37}, "measured": ["Measured on Ir3W (P63/mmc): volume 14.35 Å³/atom (diffraction)."], "structure": {"origin_choice": 2, "cell": {"a": 4.365, "b": 5.522, "c": 4.808}, "sites": [["W", "2a", 0.25, 0.25, 0.1688], ["Ir", "2b", 0.25, 0.75, 0.1655], ["Ir", "4e", 0.25, 0.0051, 0.6705]], "relaxed_in": "r²SCAN", "before_relaxation": {"source": "a calculated one from the Alexandria database", "space_group": "Pmmn", "origin_choice": 2, "cell": {"a": 4.396, "b": 5.561, "c": 4.843}, "sites": [["W", "2a", 0.25, 0.25, 0.1683], ["Ir", "2b", 0.25, 0.75, 0.1656], ["Ir", "4e", 0.25, 0.0053, 0.6704]]}}, "notes_on_the_results": {"notes": ["The crystal lies 28 meV per atom above another structure of this formula, a measured one (COD 1538094) in space group P6_3/mmc. That structure has a formation energy of −0.367 eV per atom and 14.4 Å³ per atom, and is listed with 8 atoms in its primitive cell. On its own mesh of k-points, that structure's gap is zero in r²SCAN.", "No lower state came from starting with parallel spins."]}, "run_times": {"relaxation_and_ground_state": ["The learned potential PET-MAD, first guess at the structure, which DFT may not use (8 atoms): 10 s on 4 vCPUs (Intel Xeon).", "r²SCAN single point, 5 runs (8 atoms): from 7 s (72 k-points, spin-polarised) to 24 s (256 k-points, spin-polarised, light settings) on 4 vCPUs, summing to 81 s.", "r²SCAN relaxation, 2 runs (8 atoms): 10 s (336 k-points, 5 steps) and 10 s (756 k-points, 4 steps) on 16 vCPUs (Intel Xeon).", "r²SCAN single point with band energies (8 atoms, 360 k-points, bands at 320 k-points): 13 s on 16 vCPUs (Intel Xeon).", "r²SCAN single point with density of states (8 atoms, 192 k-points, 1,536-point k-mesh for the density of states): 13 s on 16 vCPUs (Intel Xeon).", "r²SCAN+SOC single point with density of states (8 atoms, 192 k-points, 1,536-point k-mesh for the density of states): 24 s on 16 vCPUs (Intel Xeon).", "Together these used 25 vCPU-minutes."]}}